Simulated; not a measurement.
{"formula": "Cu2GaAlTe4", "space_group": "I-4", "property": "point defect", "of": {"defect": "Al vacancy"}, "method": {"name": "r²SCAN+rVV10 supercell at one k-point, searched from several starting structures in PBEsol, corrected for its size, and set against HSE06's band edges", "program": "VASP 6.6.1, with our DFT code for the band edges and the permittivity, and pydefect 0.10.1 for the correction", "known_error": "This sort of defect wasn't checked systematically, but donors' levels deeper than 0.1 eV were 0.4 eV from measured ones on average, and anion vacancies' 0.6 eV; formation energies were 0.5 eV off for Schottky and Frenkel pairs, nearly all in halides, and a like calculation of neutral oxygen vacancies was 0.8 eV off."}, "notes": ["Charges from +1 to −3 were calculated, in a supercell of 48 atoms whose images lie 11.2 Å apart. There, at one mean-value k-point, away from Γ, VASP relaxed 26 defect structures with PBEsol, and then, with r²SCAN+rVV10, the best at each charge that the defect held. A relaxation stops, often at its first step in the second functional, once it is predicted to gain under 4 meV more in the first or 8 meV in the second, and that gain is counted. One that runs out of steps may have up to 50 meV left. The size correction (after Kumagai and Oba) uses a static permittivity of 11.4 to 12.0 by axis.", "The remaining notes are on the crystal's structure and ground state.", "r²SCAN+rVV10 puts Cu's and Ag's filled d levels too high, so such a compound's gap is typically 0.6 to 1.1 eV too narrow, and can close.", "With spin–orbit coupling a gap in r²SCAN+rVV10 is usually too narrow, so it needn't be nearer the real one than the gap without."], "caution": "Some of these results are doubtful; see the notes after them.", "structure": {"cell": {"a": 6.009, "c": 11.95}, "sites": [["Cu", "2a", 0, 0, 0], ["Cu", "2c", 0, 0.5, 0.25], ["Ga", "2b", 0, 0, 0.5], ["Al", "2d", 0, 0.5, 0.75], ["Te", "8g", 0.2395, 0.2497, 0.1253]], "relaxed_in": "r²SCAN+rVV10", "starting_structure": "a calculated one from the Open Quantum Materials Database"}, "values": {"host_band_gap_eV": 1.59, "stable_charges": [0, -1, -2, -3], "transition_levels": [{"charges": "0/-1", "above_valence_band_eV": 0.06, "below_conduction_band_eV": 1.52, "kind": "probably a shallow acceptor"}, {"charges": "-1/-2", "above_valence_band_eV": 0.39, "below_conduction_band_eV": 1.2}, {"charges": "-2/-3", "above_valence_band_eV": 0.73, "below_conduction_band_eV": 0.86}], "formation_energy_with_fermi_level_at_valence_band_top_eV": {"0": 2.1, "-1": 2.16, "-2": 2.55, "-3": 3.28}, "formation_energy_with_fermi_level_in_mid_gap_eV": 0.9, "growth_for_these_energies": {"favours_the_defect": "most", "chemical_potentials_from_elements_at_0_K_eV": {"Al": -1.43}, "in_equilibrium_with": ["elemental Te", "solid CuAlTe₂ from the Materials Project", "solid CuGaTe₂ from the Materials Project", "solid Cu₂GaTe₃ from Alexandria"]}, "opposite_growth": {"chemical_potentials_from_elements_at_0_K_eV": {"Al": -0.71}, "in_equilibrium_with": ["solid CuAlTe₂ from the Materials Project", "solid CuGaTe₂ from the Materials Project", "solid GaTe from the Materials Project", "solid Cu₆GaAl (structure by analogy)"], "adds_to_formation_energy_eV": 0.72}, "unpaired_electrons": {"0": 1, "-1": null, "-2": 1, "-3": 0}}, "ground_state": {"method": "r²SCAN+rVV10", "program": "our DFT code", "energy_above_hull_meV_per_atom": 1, "magnetic_order": "none"}, "notes_on_the_results": {"notes": ["Aligned by the mean electrostatic potential, HSE06's valence-band top lies 0.43 eV below r²SCAN+rVV10's, and its conduction-band bottom 0.18 eV above r²SCAN+rVV10's, whose gap is 0.98 eV with the supercell's settings. These values leave out spin–orbit coupling, which narrows the ground state's gap by 0.16 eV. Unless it is said below, a deep level stays put while those edges move, so its depth changes by that edge's shift.", "At a charge of 0, −1 and −2 the hole has a wide orbital made of the band's own states, so that hole's energy is counted from the valence-band top, and moves with it from r²SCAN to HSE06.", "At a charge of −3, its 4 nearest Te (at first 2.63 Å away) move about 0.2 Å inwards. At a charge of −2, with one unpaired electron and 42% of the atoms' spin on two Te and three Cu, its 4 nearest Te (at first 2.63 Å away) move about 0.2 Å inwards. At a charge of −1, its 4 nearest Te (at first 2.63 Å away) move about 0.2 Å inwards. At a charge of 0, with one unpaired electron and 32% of the atoms' spin on one Te and two Cu, its 4 nearest Te (at first 2.63 Å away) move about 0.2 Å inwards.", "The following capture's numbers are only for information, and aren't settled, since a carrier has a wide orbital, which so small a cell confines. At a charge of −2 the defect can capture an electron from the conduction-band bottom, which frees 0.86 eV. The atoms then move, by 1.1 amu^½ Å in mass-weighted distance, and give 0.08 eV to phonons, so the emission peaks at 0.79 eV. Of that relaxation, 0.04 eV is the correction for the cell's size, mostly for the ions' polarisation beyond it. The motion and its forces are only those within the cell. They relax too little within the cell for the phonons' energy to be told from noise, but by a classical estimate the band is 0.15 eV wide at half its height at 300 K. As it came, that energy is 18 meV, for a Huang–Rhys factor of 4.1, which is only for information. The two states' parabolas cross 2.1 eV up, which is the classical barrier to capture without light. Any error in HSE06's gap passes into these energies.", "At a charge of −1 or above, the vacancy's holes can bond the anions around it in many ways. So further starting structures brought those anions together, or moved one towards the empty site. The most promising new structures, if any, were also relaxed in r²SCAN+rVV10, and count where it finds them clearly lower. A still lower one isn't ruled out. The spin isn't settled, since with two unpaired electrons the charge of −1 lies only about 0.07 eV higher than with none.", "With the Fermi level at the valence-band top, the formation energy is 2.33 eV at a charge of +1. By these runs that charge is never stable, and in a larger cell the defect may not keep it.", "With the Fermi level less than 0.49 eV below the conduction-band bottom its energy is below zero, so it would form until it had pushed the Fermi level back.", "The level (0/−1) is probably shallow, since nearly all of its depth is the correction for the cell's size. The size correction reaches 1.9 eV, so the energy at a charge of −3 is less sure. Each charge's spin was chosen at a k-point that splits degenerate levels, and in PBEsol unless another came close there, so a higher one may be the true one."]}, "run_times": {"this_property": ["Our DFT code, r²SCAN single point, 2 runs (8 atoms): 13 s (4×4×4 k-mesh) and 22 s (200 k-points) on 4 vCPUs.", "Our DFT code, r²SCAN single point with band energies, 3 runs (8 atoms): from 12 s (5×5×5 k-mesh, bands at 4 k-points) to 27 s (4×4×4 k-mesh, bands at 62 k-points) on 4 vCPUs (AMD EPYC), summing to 55 s.", "Our DFT code, HSE06 single point with band energies (8 atoms, 75 k-points, bands at 4 k-points): 96 s on 16 vCPUs (AMD EPYC).", "Our DFT code, r²SCAN DFPT Γ-point phonons, permittivity and Born charges with their ground state (8 atoms, 5×5×5 k-mesh, 8×8×8 k-mesh for the density and further k-points of its own for the field's response): 89 s on 16 vCPUs (AMD EPYC).", "pydefect, finite-size charge corrections, 28 runs: 2 to 10 s each on 4 vCPUs, summing to 85 s.", "Its runs, timed or not, include those on the perfect crystal, and any on an element, but not those behind its hull of competing phases."]}}